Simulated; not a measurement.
{"formula": "Hf2WB6", "space_group": "P6/mmm", "property": "optical response and colour of a metal", "method": {"name": "r²SCAN", "program": "dft", "known_error": "In our tests on 21 metals, its reflectance near 633 nm missed the measured one by 4 percentage points in the median, but by 19 to 28 in copper, TiN and AuAl₂, and in an earlier test by 38 in VN."}, "notes": ["The spectrum is that of independent particles, without local fields or spin–orbit coupling. The free electrons' damping isn't calculated, but taken as 0.1 eV. The transitions between bands are smeared by 0.1 eV, and their lifetimes, which would smooth peaks and dips, are left out.", "A reflectance is a flat surface's at normal incidence, and the colour is that of its mirror reflection in daylight. They and ε are means over polarisations. The film is free-standing and has that mean ε, and the sunlight is AM1.5G. The sphere is far smaller than the wavelength, and a value for a range is a mean over photon energy.", "These are the figures of the magnetic order that is given, and can change much with that order. The plasma energy and colour can be far off if the moments are false.", "The lowest plasmon is taken as the first energy at which ε₁ rises through zero with an ε₂ under 2, or under 5 if that zero is sharp. The strongest peak of energy loss can lie far higher. Over 8 eV ε₁ often grazes zero, so the plasmon can be many eV wide, and another zero could have counted. Its energy hasn't been tested against measurement.", "The remaining notes are on the crystal's structure and ground state.", "The magnetic orders were compared without spin–orbit coupling, which is strong on W, and can change which is lowest."], "caution": "The crystal's structure or ground state is in some doubt; see the notes after the results.", "values": {"unscreened_plasma_energy_of_free_electrons_eV": 6.47, "least_unscreened_plasma_energy_over_polarisations_eV": 6.41, "polarisation_of_plasmon_and_onset": "none, as they are those of the mean ε", "lowest_plasmon_eV": 22.72, "interband_onset_eV": null, "reflectance_percent": {"450 nm": 41, "550 nm": 48, "633 nm": 58, "650 nm": 60}, "permittivity_at_633_nm": {"ε1": -5.5, "ε2": 13}, "interband_ε2": {"0.5 eV": 62, "0.75 eV": 38, "1 eV": 27, "1.25 eV": 25, "1.5 eV": 19, "2 eV": 12, "3 eV": 12, "5 eV": 11}, "plasmonic_quality_−ε1/ε2_at_633_nm": 0.43, "colour_CIELAB": {"L*": 76, "a*": 3, "b*": 9, "C*": 10}, "sunlight_absorbed_by_an_opaque_piece_percent": 36, "daylight_through_a_10_nm_film_percent": 34, "width_of_hyperbolic_range_eV": 0.0, "absorption_of_a_small_sphere_in_water_um2_per_um3": {"400 to 700 nm": 20, "700 to 1350 nm": 4.6}, "mean_interband_ε2_from_800_to_2500_nm": 31}, "structure": {"cell": {"a": 5.345, "c": 3.443}, "sites": [["Hf", "2c", "1/3", "2/3", 0], ["W", "1a", 0, 0, 0], ["B", "6k", 0.3298, 0, 0.5]], "relaxed_in": "r²SCAN", "starting_structure": "a calculated one from the Alexandria database"}, "ground_state": {"method": "r²SCAN", "program": "dft", "energy_above_hull_meV_per_atom": 106, "magnetic_order": "ferromagnetic", "kind_of_order_is_decided_in_this_method": false}, "notes_on_the_results": {"notes": ["The free electrons' plasma energy is 6.47 eV (6.5 across c and 6.4 along c). The mean ε₁ first rises through zero at 2.56 eV, but with an ε₂ of 11 that is too damped to count as a plasmon. The lowest zero that is sharp, or has little loss, is the plasmon at 22.72 eV.", "The mean ε₂ of the transitions between bands is already over 1 at 0.3 eV, the lowest energy that is looked at, so no onset is given. A clear window, in which it stays under 1 just above the plasmon, is looked for only where the plasmon lies under 5 eV.", "At 633 nm, depending on the polarisation, it reflects 59% across c and 55% along c, a contrast of 4 points.", "The absorption of a small sphere of it in water has no strong, clear peak between 0.5 and 5 eV. The sphere's plasmon needs ε₁ near −3.5 and a small ε₂.", "From 6.01 eV to 7.16 eV, ε₁ is negative for one polarisation and positive for another, and that is the widest of several such stretches. But to count as hyperbolic it has to be larger in size than ε₂ in both, and no such range is 0.05 eV wide. Within that stretch it comes nearest at 6.32 eV, where ε is 1.7 + 8.8i across c and −2.0 + 10i along c.", "The remaining notes are on the crystal's structure and ground state.", "The magnetic order is undecided, since the lowest states are too close to rank with confidence. DFT often gives a metal weak moments that the real one lacks, so this one's may not be real."]}, "run_times": {"this_property": ["r²SCAN single point with independent-particle optics (9 atoms, 1,400 k-points, 90 bands, k·p interpolation between the k-points, spin-polarised): 2.6 min on 4 vCPUs (Intel Xeon)."]}}